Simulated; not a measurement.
{"formula": "CaAg2As2", "space_group": "I4/mmm", "property": "Bader charges", "method": {"name": "r²SCAN, with Bader's analysis of the density", "program": "our DFT code", "known_error": "In our tests on over 100 crystals, our DFT code's and VASP's mean charges of an element differed by 0.01 e in the median, and by about 0.3 e at most, in perchlorates, where our DFT code's match a calculation with all the electrons."}, "notes": ["A Bader charge is not an oxidation state: in a salt it's usually smaller, and in an alloy it also counts how the atoms share the space.", "Our own script averages the atoms' charges, and gives any maximum of the density on a bond between two like atoms of a non-metal or metalloid to those atoms.", "Electrons between the atoms, as in an electride, count as an atom's unless the density has a maximum there."], "structure": {"cell": {"a": 4.213, "c": 11.916}, "sites": [["Ca", "2a", 0, 0, 0], ["Ag", "4d", 0, 0.5, 0.25], ["As", "4e", 0, 0, 0.3934]], "relaxed_in": "r²SCAN", "starting_structure": "a calculated one from the Alexandria database"}, "values": {"mean_charges_e": {"Ca": 1.47, "Ag": 0.01, "As": -0.75}, "mean_basin_volumes_Å3": {"Ca": 14.8, "Ag": 19.9, "As": 25.5}}, "ground_state": {"method": "r²SCAN", "program": "our DFT code", "energy_above_hull_meV_per_atom": 90, "magnetic_order": "none"}, "run_times": {"this_property": ["Our DFT code, r²SCAN single point with Bader charges (5 atoms, 864 k-points): 14 s on 4 vCPUs (Intel Xeon)."]}}